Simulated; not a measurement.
{"formula": "La2AuZn5", "space_group": "Cmcm", "property": "Bader charges", "method": {"name": "r²SCAN, with Bader's analysis of the density", "program": "our DFT code", "known_error": "In our tests on over 100 crystals, our DFT code's and VASP's mean charges of an element differed by 0.01 e in the median, and by about 0.3 e at most, in perchlorates, where our DFT code's match a calculation with all the electrons."}, "notes": ["Sites are numbered by element in the order of the structure's list, and are given only where an element's atoms differ by 0.05 e or more.", "A Bader charge is not an oxidation state: in a salt it's usually smaller, and in an alloy it also counts how the atoms share the space.", "Our own script averages the atoms' charges, and gives any maximum of the density on a bond between two like atoms of a non-metal or metalloid to those atoms.", "Electrons between the atoms, as in an electride, count as an atom's unless the density has a maximum there.", "The values leave out spin–orbit coupling."], "values": {"mean_charges_e": {"La": 1.5, "Au": -1.38, "Zn": -0.32}, "charges_of_unlike_sites_e": {"La1": 1.56, "La2": 1.43, "Zn1": -0.1, "Zn2": -0.44, "Zn3": -0.32}, "mean_basin_volumes_Å3": {"La": 22.8, "Au": 30.0, "Zn": 18.1}}, "structure": {"cell": {"a": 4.384, "b": 16.662, "c": 9.088}, "sites": [["La", "4a", 0, 0, 0], ["La", "4c", 0, 0.2005, 0.25], ["Au", "4c", 0, 0.5547, 0.25], ["Zn", "4c", 0, 0.3977, 0.25], ["Zn", "8f", 0, 0.1841, 0.611], ["Zn", "8f", 0, 0.3447, 0.5157]], "relaxed_in": "r²SCAN", "starting_structure": "a calculated one from the Alexandria database"}, "ground_state": {"method": "r²SCAN", "program": "our DFT code", "energy_above_hull_meV_per_atom": 15, "magnetic_order": "none"}, "run_times": {"this_property": ["Our DFT code, r²SCAN single point with Bader charges (16 atoms, 270 k-points): 24 s on 16 vCPUs (AMD EPYC)."]}}